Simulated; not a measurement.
{"formula": "TcBr3", "space_group": "P6_3/mcm", "property": "relaxed structure and formation energy", "method": {"name": "r²SCAN+rVV10", "program": "dft", "known_error": "On crystals of molecules or chains in our tests, it missed measured formation enthalpies by 0.07 eV per atom and volumes by 3% on average. Its competing phases and elements may have used any of our builds. Put on one zero, their energies agreed within 0.13 meV per atom in nine of ten, but about one magnetic run in fifty ended in another state."}, "notes": ["A learned potential took the relaxation's first steps, and DFT finished it. No distortion of lower symmetry was looked for, except any that an order of spins or orbitals brings, so the crystal may be unstable against one.", "The hull is built from a list of measured and predicted phases of these elements, in the same method. Most of those were relaxed by a learned potential and then loosely by DFT, which in a few left the potential's cell as it was.", "In our tests the cohesive energies of 22 transition metals missed by 0.4 eV per atom on average, and a compound carries its elements' errors in proportion.", "The density takes Tc's mass number as 98.", "The formation energy is relative to hcp Tc and solid Br₂.", "A real form can lie above another if it is made at high pressure or temperature. DFT can also misrank two forms, as r²SCAN puts rutile above anatase, and hcp Co above bcc.", "Technetium has no stable isotope, so this crystal is radioactive.", "Its gap is called direct or indirect in the zone of the magnetic cell, which is twice as large as the crystal's primitive cell and folds its bands.", "Without a U, the gap in r²SCAN+rVV10 of a compound with moments on an open d shell can be several times too narrow.", "r²SCAN+rVV10 can choose the wrong magnetic order, or give one to a crystal that really has none."], "structure": {"cell": {"a": 6.457, "c": 6.133}, "sites": [["Tc", "2b", 0, 0, 0], ["Br", "6g", 0.3132, 0, 0.25]], "relaxed_in": "r²SCAN+rVV10", "before_relaxation": {"source": "a calculated one from the Materials Project", "space_group": "P6_3/mcm", "cell": {"a": 6.66, "c": 6.294}, "sites": [["Tc", "2b", 0, 0, 0], ["Br", "6g", 0.2998, 0, 0.25]]}}, "values": {"formation_energy_eV_per_atom": -0.494, "energy_above_hull_meV_per_atom": 37, "cohesive_energy_eV_per_atom": 3.27, "band_gap_eV": 0.09, "gap_is_direct": false, "least_direct_gap_eV": 0.1, "density_g_per_cm3": 5.06, "volume_Å3_per_atom": 27.68, "magnetic_order": "antiferromagnetic", "kind_of_order_is_decided_in_this_method": true, "net_moment_μB_per_formula_unit": 0.0, "dimensions_of_bonding": 1, "is_polar": false, "nearest_neighbours_Å": {"Tc–Br": 2.54}, "neighbours": {"Tc": "6 Br at 2.54 Å and 2 Tc at 3.07 Å [TcBr₆ octahedron]", "Br": "2 Tc at 2.54 Å (74° apart)"}, "lowest_mixture_of_other_formulas": [{"formula": "TcBr4", "space_group": "Pbca", "share_of_atoms": 0.938, "formation_energy_eV_per_atom": -0.566, "structure_is_from": "the Materials Project"}, {"formula": "Tc", "share_of_atoms": 0.062}], "energy_above_that_mixture_meV_per_atom": 37}, "measured": ["Measured at 149 K, in space group Pmmn: a = 5.975 Å, b = 11.062 Å and c = 6.387 Å (Poineau et al., Journal of the American Chemical Society, 2008; COD 4103825). The relaxed volume is 4.9% larger. The relaxed crystal is more symmetric than the measured one: its cell's shape differs by strains of up to 1.0%, and its atoms are displaced by up to 0.04 Å. The measured crystal has twice as many atoms in its primitive cell.", "Measured on TcBr3 (Pmmn): volume 26.39 Å³/atom (149 K, diffraction)."], "notes_on_the_results": {"notes": ["Through its 6 Br, Tc shares faces with 2 Tc.", "The strongest bonds, judged by their lengths, form chains, and the shortest contact between those is Br–Br at 3.85 Å.", "Another structure of this formula, one built by analogy with a form of TcCl₃, in space group R-3m, lies 27 meV per atom below the crystal. That structure has a formation energy of −0.521 eV per atom and 29.4 Å³ per atom, and is listed with 24 atoms in its primitive cell. On its own mesh of k-points, that structure's gap is 0.8 eV in r²SCAN+rVV10 (a full calculation may find another magnetic order, and a gap that differs by about 1 eV).", "The relaxed crystal is itself among the listed phases, one from the Materials Project, and the Materials Project or the COD lists a sample in its space group.", "In its magnetic order, a distortion strains the crystal by up to 0.5% and shifts atoms by up to 0.05 Å, which is averaged out in the structure that is given. Before that averaging, Tc has 6 Br at 2.52 to 2.56 Å."]}, "run_times": {"relaxation_and_ground_state": ["r²SCAN+rVV10 single point, 5 runs (8 atoms, spin-polarised): from 13 s (150 k-points, light settings) to 21 s (4×4×4 k-mesh) on 4 vCPUs (AMD EPYC), summing to 87 s.", "r²SCAN+rVV10 single point, 5 runs (spin-polarised): from 14 s (16 atoms, 75 k-points, light settings) to 12 min (32 atoms, 54 k-points) on 16 vCPUs (AMD EPYC), summing to 21 min.", "r²SCAN+rVV10 single point (32 atoms, 120 k-points, spin-polarised): 10 min on 32 vCPUs (AMD EPYC).", "r²SCAN+rVV10 relaxation, 15 runs (spin-polarised): from 13 s (8 atoms, 6×6×6 k-mesh, 7 steps) to 2.7 min (32 atoms, 24 k-points, 16 steps) on 16 vCPUs (AMD EPYC), summing to 11 min.", "r²SCAN+rVV10 single point, 4 runs (8 atoms, light settings): from 5 s (150 k-points) to 15 s (5×5×5 k-mesh, spin-polarised) on 4 vCPUs (AMD EPYC), summing to 40 s.", "r²SCAN+rVV10 single point, 9 runs (spin-polarised, light settings): from 7 s (8 atoms, 5×5×5 k-mesh) to 64 s (32 atoms, 72 k-points) on 16 vCPUs (AMD EPYC), summing to 2.8 min.", "r²SCAN+rVV10 relaxation, 4 runs (16 atoms, spin-polarised): from 2.2 min (90 k-points, 2 steps) to 12 min (96 k-points, 7 steps) on 16 vCPUs (AMD EPYC), summing to 27 min.", "r²SCAN+rVV10 relaxation, 5 runs (spin-polarised): from 1.8 min (16 atoms, 192 k-points, 2 steps) to 26 min (32 atoms, 24 k-points, 14 steps) on 32 vCPUs (AMD EPYC), summing to 48 min.", "r²SCAN+rVV10 single point with band energies, 2 runs (16 atoms, 256 k-points, spin-polarised): 39 s (bands at 37 k-points) and 64 s (bands at 109 k-points) on 16 vCPUs (AMD EPYC).", "Together these used 47 vCPU-hours."]}}